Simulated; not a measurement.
{"formula": "Mo2RhIr", "space_group": "Pmm2", "property": "surface energy and work function", "of": {"face": "(0 1 1)", "terminations": ["Mo, with Ir at 1.12 Å beneath it as cut", "Mo, with Rh at 1.13 Å beneath it as cut"]}, "method": {"name": "r²SCAN on a slab", "program": "dft", "known_error": "In our r²SCAN tests, work functions were 0.2 eV too low on average and up to 0.7 (37 faces of 16 crystals), and five elements' mean surface energies within 21% of measurement; compounds' are untested."}, "notes": ["The surface stress is rough: in our test on one face of a metal, it went from 0.8 to 1.9 N/m with the mesh and the thickness.", "The cut breaks 22.3 Mo–Ir (2.71 to 2.78 Å), 22.3 Mo–Rh (2.70 to 2.79 Å), 5.6 Mo–Mo (2.76 Å) and 5.6 Rh–Ir (2.78 Å) bonds per nm², for the two new faces together.", "The slab's two sides differ, so its energy and stress are their means, and any pair of numbers is in the order of the terminations.", "The slab is bare and stoichiometric. A learned potential (PET-OMat) chose its cut and starting positions, from which r²SCAN relaxed it, with its middle held. A reconstruction may have been missed, and no other thickness was tried.", "The values leave out spin–orbit coupling."], "values": {"mean_surface_energy_J_per_m2": 3.11, "work_function_eV": [4.44, 4.37], "mean_tensile_surface_stress_averaged_over_directions_N_per_m": 1.2, "outer_atoms_move_out_from_slab_middle_A": [{"Mo": -0.27}, {"Mo": -0.26}]}, "structure": {"cell": {"a": 2.748, "b": 4.421, "c": 4.81}, "sites": [["Mo", "1a", 0, 0, 0], ["Mo", "1b", 0, 0.5, 0.3425], ["Rh", "1c", 0.5, 0, 0.4944], ["Ir", "1d", 0.5, 0.5, 0.8442]], "relaxed_in": "r²SCAN", "starting_structure": "a calculated one from the Open Quantum Materials Database", "slab": {"atoms": 20, "thickness_A": 16.3, "surface_cell": {"a": 2.75, "b": 6.53, "gamma": 90.0}}}, "ground_state": {"method": "r²SCAN", "program": "dft", "energy_above_hull_meV_per_atom": 0, "magnetic_order": "none"}, "run_times": {"this_property": ["The learned potential PET-OMat, first guess at the structure, which DFT may not use (4 atoms): 7 s on 4 vCPUs (AMD EPYC).", "The learned potential PET-OMat, screening and relaxations of candidate slabs, 3 runs (at most 112 atoms): from 19 s (1 face) to 1.8 min (12 faces) on 16 vCPUs (AMD EPYC), summing to 2.8 min.", "r²SCAN relaxation in a fixed cell, 3 runs (cell with vacuum, 5 steps): from 26 s (12 atoms, 126 k-points) to 2.4 min (20 atoms, 84 k-points) on 16 vCPUs (Intel Xeon), summing to 3.5 min.", "r²SCAN single point, 3 runs (cell with vacuum): from 33 s (12 atoms, 260 k-points) to 53 s (20 atoms, 180 k-points) on 16 vCPUs (Intel Xeon), summing to 2.2 min.", "r²SCAN single point, 3 runs (4 atoms): from 35 s (3,640 k-points) to 52 s (3,600 k-points) on 4 vCPUs (Intel Xeon), summing to 2.1 min.", "Together these used 2.4 vCPU-hours.", "These runs were for 3 cuts of its faces together."]}}